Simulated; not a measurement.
{"formula": "Ca2LaSbO6", "space_group": "P2_1/c", "property": "electronic permittivity and Born charges", "method": {"name": "HSE06 perturbation theory, with the ions held, on the structure from r²SCAN", "program": "dft", "known_error": "In our tests of HSE06 on 19 crystals without moments, the electronic permittivity was typically 2% from the measured one, and at worst 35% too low."}, "notes": ["Those differ slightly, which adds to the error of any difference between the runs, and can by itself fail a check.", "The indices and the reflectance, at normal incidence, hold well below the gap and above the vibrations, and the polarisability is by Clausius and Mossotti's relation. A single permittivity is a mean over directions, and the single index and the reflectance follow from the mean electronic permittivity. The principal indices are listed lowest first, and the birefringence is their spread.", "Tensors have x along a and y in the plane of a and b, and a Born tensor is that of the atom at its site's listed position, with a row for each direction of the field. An element's sites are numbered in the structure's order.", "The structure's stability wasn't tested in HSE06.", "The values leave out spin–orbit coupling.", "The remaining notes are on the crystal's structure and ground state.", "A real form can lie above another if it is made at high pressure or temperature. DFT can also misrank two forms, as r²SCAN puts rutile above anatase, and hcp Co above bcc.", "The gap in r²SCAN is typically 20 to 30% too narrow, by our tests."], "caution": "Some of these results are doubtful; see the notes after them.", "structure": {"cell": {"a": 5.67, "b": 5.984, "c": 10.044, "beta": 124.73}, "sites": [["Ca", "4e", 0.2497, 0.0488, 0.737], ["La", "2a", 0, 0, 0], ["Sb", "2d", 0.5, 0, 0.5], ["O", "4e", 0.1551, 0.0756, 0.278], ["O", "4e", 0.2553, 0.6708, 0.046], ["O", "4e", 0.4191, 0.2249, 0.0838]], "relaxed_in": "r²SCAN", "starting_structure": "a calculated one from the Materials Project"}, "values": {"electronic_permittivity": 3.61, "refractive_index": 1.9, "principal_refractive_indices": [1.878, 1.905, 1.919], "birefringence": 0.04, "reflectance_below_the_gap": 0.096, "electronic_polarisability_Å3_per_formula_unit": 15.6, "electronic_permittivity_tensor": [[3.63, 0, 0], [0, 3.68, 0], [0, 0, 3.53]], "born_charges_e": [{"site": "Ca", "mean": 2.39, "tensor": [[2.43, -0.08, -0.02], [-0.18, 2.44, 0.02], [-0.01, 0.01, 2.3]]}, {"site": "La", "mean": 4.25, "tensor": [[4.1, -0.4, 0.34], [0, 4.6, 0.23], [-0.21, 0.35, 4.04]]}, {"site": "Sb", "mean": 4.87, "tensor": [[4.95, -0.26, -0.37], [0.19, 4.91, 0.08], [0.28, -0.17, 4.76]]}, {"site": "O1", "mean": -2.29, "tensor": [[-2.0, -0.07, -0.04], [-0.16, -1.81, 0.08], [-0.03, 0.07, -3.05]]}, {"site": "O2", "mean": -2.34, "tensor": [[-2.55, 0.77, 0.05], [0.75, -2.68, 0.12], [0.02, 0.04, -1.8]]}, {"site": "O3", "mean": -2.32, "tensor": [[-2.4, -0.62, 0.02], [-0.63, -2.7, 0.19], [-0.02, 0.2, -1.85]]}]}, "ground_state": {"method": "r²SCAN", "program": "dft", "energy_above_hull_meV_per_atom": 64, "magnetic_order": "none"}, "notes_on_the_results": {"notes": ["The field's k-mesh was a little too coarse. So HSE06's response is corrected by two thirds of the change that r²SCAN shows from that mesh to a converged one, since HSE06's electronic permittivity changed by about that share in our tests. Uncorrected, the mean electronic permittivity is 3.60.", "The remaining notes are on the crystal's structure and ground state.", "The crystal lies 64 meV per atom above another structure of this formula, one from the Materials Project in space group Pc."]}, "run_times": {"this_property": ["HSE06 single point (20 atoms, 12 k-points): 17 s on 16 vCPUs (AMD EPYC).", "HSE06 DFPT permittivity and Born charges with their ground state (20 atoms, 12 k-points): 7.7 min on 16 vCPUs (AMD EPYC).", "r²SCAN DFPT permittivity and Born charges with their ground state (20 atoms, 12 k-points): 52 s on 16 vCPUs (AMD EPYC).", "r²SCAN DFPT permittivity and Born charges with their ground state (20 atoms, 36 k-points, further k-points of its own for the field's response): 11 s on 16 vCPUs (AMD EPYC).", "Together these used 2.4 vCPU-hours."]}}